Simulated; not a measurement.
{"formula": "PdPt3Se8", "space_group": "R-3m", "property": "band gap", "method": {"name": "HSE06, without phonons or spin–orbit coupling, but for the values that name the coupling", "program": "dft", "known_error": "In our tests on nine compounds of Pd, Pt or Ir without moments, none an oxide, fluoride or chloride, HSE06 missed the measured gap by 0.3 eV on average, either way."}, "notes": ["HSE06's band edges were sought on its k-mesh, at points where the ground state's bands lie at or near their edges, and where its own levels pointed to a narrower gap. So a place that symmetry doesn't fix is usually taken from those bands, and is only rough.", "The change that spin–orbit coupling makes to the gap is from HSE06 made self-consistent with it.", "Coordinates of k are in the reciprocal axes of the conventional cell."], "caution": "The crystal's structure or ground state is in some doubt; see the notes after the results.", "structure": {"cell": {"a": 7.375, "c": 17.226}, "sites": [["Pd", "3a", 0, 0, 0], ["Pt", "9e", 0.5, 0, 0], ["Se", "6c", 0, 0, 0.2564], ["Se", "18h", 0.1662, 0.8338, 0.5897]], "relaxed_in": "r²SCAN+rVV10", "starting_structure": "a calculated one from the Alexandria database"}, "values": {"band_gap_eV": 0.13, "gap_type": "indirect", "valence_top_at": "near k = (0.07, 0.07, 0)", "conduction_bottom_at": "zone-boundary point k = (0, 0.5, 1)", "least_direct_gap_eV": 0.73, "least_direct_gap_at": "near k = (0, 0.44, 0.88)", "band_gap_with_spin_orbit_eV": 0.07, "least_direct_gap_with_spin_orbit_eV": 0.66}, "ground_state": {"method": "r²SCAN+rVV10", "program": "dft", "energy_above_hull_meV_per_atom": 18, "band_gap_eV": 0.0, "band_gap_with_spin_orbit_eV": 0.0, "magnetic_order": "none"}, "notes_on_the_results": {"notes": ["The remaining notes are on the crystal's structure and ground state.", "The crystal's relaxation began in space group C2/m with 12 atoms in the primitive cell, and ended within 0.03 Å of the higher symmetry of space group R-3m.", "The ground state's bands, in r²SCAN+rVV10, touch or overlap only slightly, and that functional can close a real gap."]}, "run_times": {"this_property": ["HSE06 single point with band energies, 7 runs (12 atoms): from 45 s (50 k-points, bands at 3 k-points) to 84 s (4×4×4 k-mesh, bands at 11 k-points) on 16 vCPUs (AMD EPYC), summing to 7.2 min.", "HSE06 single point, 2 runs (12 atoms): 53 s (50 k-points) and 54 s (4×4×4 k-mesh) on 16 vCPUs (AMD EPYC).", "HSE06+SOC single point with band energies, 3 runs (12 atoms, 50 k-points): from 4.8 min (bands at 3 k-points) to 5.5 min (bands at 11 k-points) on 32 vCPUs (AMD EPYC), summing to 16 min.", "Together these used 11 vCPU-hours."]}}